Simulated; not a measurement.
{"formula": "C2H12FeN10O6", "space_group": "P-1", "property": "Bader charges", "method": {"name": "r²SCAN+rVV10, with Bader's analysis of the density", "program": "our DFT code", "known_error": "In our tests on over 100 crystals, our DFT code's and VASP's mean charges of an element differed by 0.01 e in the median, and by about 0.3 e at most, in perchlorates, where our DFT code's match a calculation with all the electrons."}, "notes": ["Sites are numbered by element in the order of the structure's list, and are given only where an element's atoms differ by 0.05 e or more.", "A Bader charge is not an oxidation state: in a salt it's usually smaller, and in an alloy it also counts how the atoms share the space.", "Our own script averages the atoms' charges, and gives any maximum of the density on a bond between two like atoms of a non-metal or metalloid to those atoms.", "Electrons between the atoms, as in an electride, count as an atom's unless the density has a maximum there.", "The remaining notes are on the crystal's structure and ground state.", "Without a U, r²SCAN+rVV10 can turn an insulating salt or complex with moments into a metal.", "r²SCAN+rVV10 can give a metal moments that are too large, or that the real one lacks, and can choose the wrong order."], "caution": "The crystal's structure or ground state is in some doubt; see the notes after the results.", "structure": {"cell": {"a": 6.11, "b": 6.64, "c": 7.567, "alpha": 77.64, "beta": 74.96, "gamma": 70.91}, "sites": [["Fe", "1a", 0, 0, 0], ["C", "2i", 0.2005, 0.1251, 0.5663], ["O", "2i", 0.1347, 0.2165, 0.0542], ["O", "2i", 0.3385, 0.8004, 0.9285], ["O", "2i", 0.3608, 0.4538, 0.7996], ["N", "2i", 0.0246, 0.1499, 0.719], ["N", "2i", 0.1141, 0.6814, 0.5228], ["N", "2i", 0.1147, 0.2295, 0.4148], ["N", "2i", 0.1688, 0.728, 0.3431], ["N", "2i", 0.4266, 0.0092, 0.579], ["H", "2i", 0.1574, 0.22, 0.1781], ["H", "2i", 0.2239, 0.305, 0.9584], ["H", "2i", 0.2903, 0.5208, 0.69], ["H", "2i", 0.341, 0.6629, 0.8933], ["H", "2i", 0.4173, 0.8715, 0.812], ["H", "2i", 0.4702, 0.6226, 0.2422]], "relaxed_in": "r²SCAN+rVV10", "starting_structure": "a measured one from the Crystallography Open Database"}, "values": {"mean_charges_e": {"Fe": 1.77, "C": 1.51, "O": -1.27, "N": -0.48, "H": 0.64}, "charges_of_unlike_sites_e": {"N1": -0.77, "N2": -0.16, "N3": -0.71, "N4": -0.14, "N5": -0.64}, "mean_basin_volumes_Å3": {"Fe": 8.5, "C": 5.5, "O": 17.5, "N": 12.9, "H": 1.7}}, "ground_state": {"method": "r²SCAN+rVV10", "program": "our DFT code", "energy_above_hull_meV_per_atom": 223, "magnetic_order": "ferromagnetic", "kind_of_order_is_decided_in_this_method": false}, "notes_on_the_results": {"notes": ["The remaining notes are on the crystal's structure and ground state.", "Its volume ends 9% smaller than in the measured structure from which it began. The calculation leaves out thermal and zero-point expansion.", "The magnetic order is undecided, since the lowest states are too close to rank with confidence."]}, "run_times": {"this_property": ["Our DFT code, r²SCAN+rVV10 single point with Bader charges (31 atoms, 384 k-points, spin-polarised): 2.2 min on 16 vCPUs (AMD EPYC)."]}}